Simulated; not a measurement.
{"formula": "Cs3NpSn2Te6", "space_group": "C2/m", "property": "electric field gradients and quadrupole couplings", "method": {"name": "r²SCAN+rVV10", "program": "dft", "known_error": "In our tests on 74 crystals, none a known magnet or with a U, 83 quadrupole couplings lay typically 10% from the measured ones, but small ones can be far off, and in four salts with nearly degenerate d orbitals Fe's Mössbauer splittings were mostly 1.6 to 3 times too large."}, "notes": ["The gradients are for atoms at rest. Vzz is the tensor's principal value of largest size. A coupling is the size of eQVzz/h, for the isotope's tabulated quadrupole moment Q (Stone, IAEA, INDC(NDS)-0833, 2021). A site's number counts its element's sites in the structure's order.", "Spin–orbit coupling is left out, which can move the gradients at and beside Np, Sn and Te. In our tests it moved some heavy elements' by next to nothing, and Bi's in Bi₂Se₃ by over half.", "The gradients are those of the magnetic state, whose order, uneven filling of the orbitals or slight distortion can give a site a gradient or an asymmetry that the structure's symmetry forbids. Where it makes a site's atoms differ, the largest is given. An NQR line leaves out the hyperfine field of that order, which would split it.", "The remaining notes are on the crystal's structure and ground state.", "A partly filled 5f shell has several states in r²SCAN, and a calculation can end in one that is up to 0.1 eV per atom above the lowest, with another gap and another ranking of the magnetic orders. In our tests, r²SCAN's volumes for metals with moments on uranium, plutonium or americium ran from 6% too small to 15% too large.", "The ground state's moments on neptunium are the spins alone, without the orbital moments that spin–orbit coupling brings. The real moments on neptunium, and their order, may be quite different, and in many such metals they vanish.", "DFT can miss strong correlation in the 5f bands of neptunium, so the real states at the Fermi level may be quite different.", "r²SCAN+rVV10 can give a metal moments that are too large, or that the real one lacks, and can choose the wrong order."], "caution": "Some of these results are doubtful; see the notes after them.", "structure": {"cell": {"a": 7.919, "b": 13.708, "c": 9.162, "beta": 106.67}, "sites": [["Cs", "2a", 0, 0, 0], ["Cs", "4g", 0, 0.3284, 0], ["Np", "2d", 0, 0.5, 0.5], ["Sn", "4h", 0, 0.166, 0.5], ["Te", "4i", 0.2385, 0, 0.6898], ["Te", "8j", 0.2249, 0.3374, 0.6875]], "relaxed_in": "r²SCAN+rVV10", "starting_structure": "a calculated one from the Alexandria database"}, "values": {"sites": {"Cs1": {"Vzz_1e21_V_per_m2": -10.4, "asymmetry": 0.17, "Vzz_axis": "at 41° to its shortest bond (to Te)", "isotope": "133Cs", "quadrupole_coupling_size_MHz": 0.862, "highest_NQR_line_MHz": 0.184}, "Cs2": {"Vzz_1e21_V_per_m2": -10.3, "asymmetry": 0.08, "Vzz_axis": "at 42° to its shortest bond (to Te)", "isotope": "133Cs", "quadrupole_coupling_size_MHz": 0.858, "highest_NQR_line_MHz": 0.184}, "Np": {"Vzz_1e21_V_per_m2": null}, "Sn": {"Vzz_1e21_V_per_m2": -1.02, "asymmetry": 0.19}, "Te1": {"Vzz_1e21_V_per_m2": -18.1, "asymmetry": 0.3}, "Te2": {"Vzz_1e21_V_per_m2": -18.1, "asymmetry": 0.38}}}, "ground_state": {"method": "r²SCAN+rVV10", "program": "dft", "energy_above_hull_meV_per_atom": 63, "magnetic_order": "antiferromagnetic", "kind_of_order_is_decided_in_this_method": false}, "notes_on_the_results": {"notes": ["In 10²¹ V/m², Vzz comes out as +7.81 (asymmetry 0.13) at Np. That isn't given as a value, since the f shell may be partly filled, and this calculation can't be relied on for which of its orbitals are filled.", "At Sn, Te1 and Te2, a coarser mesh of k-points may change the gradient by up to a quarter, or by 0.04 × 10²¹ V/m² where it is small.", "The remaining notes are on the crystal's structure and ground state.", "The magnetic order is undecided, since the lowest states are too close to rank with confidence."]}, "run_times": {"this_property": ["r²SCAN+rVV10 single point with electric field gradients, 2 runs (24 atoms, spin-polarised): 2.3 min (96 k-points) and 4.2 min (216 k-points) on 16 vCPUs (Intel Xeon)."]}}